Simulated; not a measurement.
{"formula": "Mn4Se2S3", "space_group": "C2/m", "property": "band gap", "method": {"name": "HSE06, without phonons or spin–orbit coupling", "program": "dft", "known_error": "In our tests HSE06 left no gap in two magnets that are measured to have one of about 1 eV or more."}, "notes": ["The calculation keeps the crystal's symmetry, so it could miss a gap that needs orbitals or charges to order, or atoms to pair.", "The remaining notes are on the crystal's structure and ground state.", "Without a U, r²SCAN can turn an insulating sulfide or selenide with moments into a metal, as r²SCAN did GaV₄S₈ in our tests, though most such metals had no gap in HSE06 either.", "r²SCAN can give a metal moments that are too large, or that the real one lacks, and can choose the wrong order.", "r²SCAN's large moments on Mn made several metals' volumes over 5% too large in our tests."], "caution": "The crystal's structure or ground state is in some doubt; see the notes after the results.", "structure": {"cell": {"a": 12.07, "b": 3.57, "c": 8.985, "beta": 118.25}, "sites": [["Mn", "4i", 0.2015, 0, 0.2972], ["Mn", "4i", 0.3977, 0, 0.1013], ["Se", "4i", 0.399, 0, 0.6062], ["S", "2a", 0, 0, 0], ["S", "4i", 0.2108, 0, 0.8133]], "relaxed_in": "r²SCAN", "starting_structure": "a calculated one from the Alexandria database"}, "values": {"band_gap_eV": 0.0}, "ground_state": {"method": "r²SCAN", "program": "dft", "energy_above_hull_meV_per_atom": 58, "band_gap_eV": 0.0, "magnetic_order": "antiferromagnetic"}, "notes_on_the_results": {"notes": ["The remaining notes are on the crystal's structure and ground state.", "In its magnetic order, a distortion strains the crystal by up to 0.6% and shifts atoms by up to 0.02 Å, which is averaged out in the structure that is given."]}, "run_times": {"this_property": ["HSE06 single point with band energies, 2 runs (18 atoms, 60 k-points, bands at 12 k-points, spin-polarised): 92 to 94 s each on 32 vCPUs (AMD EPYC).", "PBEsol+U single point, 2 runs (18 atoms, 8 k-points, spin-polarised): 9 to 12 s each on 4 vCPUs (AMD EPYC).", "PBEsol+U search for the lowest filling of the orbitals (18 atoms, 8 k-points, spin-polarised, light settings): 29 s on 4 vCPUs (AMD EPYC).", "Together these used 1.7 vCPU-hours."]}}